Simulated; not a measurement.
{"formula": "PbSe2", "space_group": "Pa-3", "property": "point defect", "of": {"defect": "interstitial H"}, "method": {"name": "HSE06 supercell at one k-point, with the atoms held where r²SCAN+rVV10 left them after a search in PBEsol, and corrected for its size", "program": "VASP 6.6.1, with our DFT code for the band gap and the permittivities, and pydefect 0.10.1 for the correction", "known_error": "Hydrogen's levels were 0.09 eV from measured ones on average in eight semiconductors."}, "notes": ["Charges from +3 to −1 were calculated, in a supercell of 48 atoms whose images lie 12.4 Å apart. There, at one mean-value k-point, away from Γ, VASP relaxed 16 defect structures with PBEsol, and then, with r²SCAN+rVV10, the best at each charge that the defect held. A relaxation stops, often at its first step in the second functional, once it is predicted to gain under 4 meV more in the first or 8 meV in the second, and that gain is counted. One that runs out of steps may have up to 50 meV left. The size correction (after Kumagai and Oba) uses a static permittivity of 24.", "Only the nearest neighbours are listed, so longer bonds may be left out.", "A shallow level's depth isn't the hybrid's own, since the model takes its mass and permittivity from the study in r²SCAN.", "The remaining notes are on the crystal's structure and ground state.", "The ground state's two gaps alone don't show whether spin–orbit coupling has inverted the bands.", "Without spin–orbit coupling, the gap in r²SCAN+rVV10 of a compound of Pb, Bi or Po can be far wider than the real one, as it is in PbTe and Bi₂Te₃.", "With spin–orbit coupling a gap in r²SCAN+rVV10 is usually too narrow, unless the bands are inverted, so it needn't be nearer the real one than the gap without."], "caution": "Some of these results are doubtful; see the notes after them.", "structure": {"cell": {"a": 7.179}, "sites": [["Pb", "4a", 0, 0, 0], ["Se", "8c", 0.4048, 0.4048, 0.4048]], "relaxed_in": "r²SCAN+rVV10", "starting_structure": "a calculated one from the Open Quantum Materials Database"}, "values": {"host_band_gap_eV": 0.92, "stable_charges": [0, -1], "transition_levels": [{"charges": "0/-1", "above_valence_band_eV": 0.0, "below_conduction_band_eV": 0.92, "kind": "shallow acceptor"}]}, "ground_state": {"method": "r²SCAN+rVV10", "program": "our DFT code", "energy_above_hull_meV_per_atom": 67, "magnetic_order": "none"}, "repeats": [{"of": "the study of a defect in HSE06", "report": ["Our DFT code repeated one HSE06 run for each charge that counts, on the structure that was picked from VASP's runs, with its own PAW files. Counting from the valence-band top, it has (0/−1) shallow, under 0.01 eV from the valence-band top by a hydrogen-like model (shallow, under 0.01 eV from the valence-band top by a hydrogen-like model). VASP's values are in brackets. Any hydrogen-like estimate comes from our DFT code's own mass. The gap, the step from the supercell's k-point to the true valence-band top and the permittivity weren't repeated. Our DFT code's orbitals weren't examined, so VASP's runs decide which states count. A shallow level is a hydrogen-like estimate, and the search for a deeper state wasn't repeated.", "VASP finds no donor level, and the states that our DFT code repeated give none.", "The repeat doesn't remove any doubt that the notes give."], "run_times": {"this_calculation": ["Our DFT code, HSE06 single point, 2 runs (1 k-point): 57 s (48 atoms) and 72 s (49 atoms, charged cell) on 16 vCPUs (AMD EPYC).", "pydefect, finite-size charge corrections: 3 s on 4 vCPUs (AMD EPYC).", "Our DFT code, r²SCAN+rVV10 single point with band energies (12 atoms, 54 k-points, bands at 26 k-points): 20 s on 4 vCPUs (AMD EPYC).", "Together these used 36 vCPU-minutes."]}}], "notes_on_the_results": {"notes": ["VASP then ran HSE06 on two of the defect's structures and on the perfect cell, with the atoms held. Those are the states that were stable in r²SCAN or might become so, and the hybrid hasn't tested any other charge. The valence-band top is the perfect cell's highest level, moved by r²SCAN's step from its k-point to the true top, and the gap of 0.9 eV is HSE06's by our DFT code. These values leave out spin–orbit coupling, which narrows the ground state's gap by 0.44 eV.", "As the Fermi level rises through the gap, the defect's charge goes from 0 to −1. (0/−1) is shallow: no deeper state of its hole was found, and a hydrogen-like model with a calculated band mass of 0.27 free-electron masses binds it by under 0.01 eV. No positive state was found to be stable in the gap.", "Counting from the valence-band top, the study from r²SCAN+rVV10's energies, in the same gap, has (0/−1) shallow, under 0.01 eV from the valence-band top by a hydrogen-like model.", "At a charge of −1, it has 1 Se at 1.49 Å.", "In HSE06 some of the charge is in a band at a charge of 0, so that state is left out.", "These further numbers aren't settled. A state at a charge of 0 isn't counted, since some of the charge is in a band. If it is counted, then by HSE06's own states, at 0 and −1, (0/−1) lies 0.24 eV inside the valence band. The energy of so spread a hole depends on the cell. At its one k-point, the perfect crystal's highest filled level lies 0.39 eV below the valence-band top, and the hole gains up to 0.09 eV by exchange with itself.", "The remaining notes are on the crystal's structure and ground state.", "Another structure of this formula, one from the Materials Project in space group I4/mcm, lies 37 meV per atom below the crystal."]}, "run_times": {"this_property": ["Our DFT code, r²SCAN single point, 2 runs (12 atoms): 8 s (32 k-points) and 10 s (108 k-points) on 4 vCPUs (AMD EPYC).", "Our DFT code, r²SCAN single point with band energies, 3 runs (12 atoms, 54 k-points): from 10 s (bands at 7 k-points) to 17 s (bands at 36 k-points) on 4 vCPUs (AMD EPYC), summing to 40 s.", "Our DFT code, HSE06 single point with band energies (12 atoms, 54 k-points, bands at 2 k-points): 82 s on 16 vCPUs (AMD EPYC).", "Our DFT code, r²SCAN single point with band energies (12 atoms, 54 k-points, bands at 4 k-points): 8 s on 4 vCPUs (AMD EPYC).", "Our DFT code, r²SCAN DFPT Γ-point phonons, permittivity and Born charges with their ground state (12 atoms, 54 k-points, 6×6×6 k-mesh for the density and further k-points of its own for the field's response): 64 s on 16 vCPUs (AMD EPYC).", "pydefect, finite-size charge corrections, 17 runs: 2 to 3 s each on 4 vCPUs, summing to 39 s.", "Its runs, timed or not, include those on the perfect crystal, and the semilocal search for the defect's structures."]}}